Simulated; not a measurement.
{"formula": "Pd2Zn5", "space_group": "P4/mbm", "property": "plasma frequency and Fermi velocity", "method": {"name": "r²SCAN", "program": "The DFT code and BoltzTraP2 26.3.1", "known_error": "In our tests on 28 metals, its plasma frequencies missed the measured ones by 13% in the median and were mostly too high, most of all in the magnets Fe and FeSn, at 1.7 and 2.6 times the measured."}, "notes": ["BoltzTraP2 interpolated the bands from 4422 irreducible k-points. The sums over the Fermi surface are at 300 K, without spin–orbit coupling. The plasma frequency is Drude's, unscreened. All electrons are taken to have one mean free path λ, which isn't calculated. Correlations that make electrons heavier are left out."], "caution": "The crystal's structure or ground state is in some doubt; see the notes after the results.", "structure": {"cell": {"a": 8.741, "c": 2.733}, "sites": [["Pd", "4g", 0.1827, 0.6827, 0], ["Zn", "2c", 0, 0.5, 0.5], ["Zn", "8j", 0.0582, 0.2054, 0.5]], "relaxed_in": "r²SCAN", "starting_structure": "a guess, made by putting other elements into another crystal's structure, and relaxing or resizing it with learned potentials"}, "values": {"plasma_frequency_eV": 7.14, "rms_fermi_velocity_1e5_m_per_s": 9.14, "resistivity_times_mean_free_path_1e-16_ohm_m2": 9.73, "lowest_plasma_frequency_eV": 5.74, "highest_plasma_frequency_eV": 7.74, "resistivity_times_mean_free_path_along_best_axis_1e-16_ohm_m2": 8.48, "resistivity_times_mean_free_path_along_worst_axis_1e-16_ohm_m2": 13.8}, "ground_state": {"method": "r²SCAN", "program": "dft", "energy_above_hull_meV_per_atom": 82, "magnetic_order": "none"}, "notes_on_the_results": {"notes": ["The plasma frequency is 7.74 eV in the ab plane and 5.74 along c, with a root mean square of 7.14. On their own k-mesh, these sums have 0.35 states per eV and atom at the Fermi level.", "The resistivity times λ is 8.48 × 10⁻¹⁶ Ω m² in the ab plane and 13.8 along c, with a harmonic mean of 9.73.", "The remaining notes are on the crystal's structure and ground state.", "Another structure of this formula, one from Alexandria in space group C2/c, lies 48 meV per atom below the crystal."]}, "run_times": {"this_property": ["r²SCAN single point with band energies, 15 runs (14 atoms, 224 k-points): from 12 s (bands at 54 k-points) to 68 s (bands at 1,105 k-points) on 16 vCPUs, summing to 8.3 min.", "BoltzTraP2, band interpolation and Boltzmann transport, 5 runs (14 atoms, 10 bands): from 9 s (270 irreducible k-points) to 25 s (1,692 irreducible k-points) on 4 vCPUs (AMD EPYC), summing to 70 s.", "BoltzTraP2, band interpolation and Boltzmann transport (14 atoms, 10 bands, 4,422 irreducible k-points): 91 s on 32 vCPUs (AMD EPYC).", "Together these used 3.1 vCPU-hours."]}}